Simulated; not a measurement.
{"material": "amorphous SiO₂/largely crystalline HfO₂ with an oxide layer of 75% Sc and 25% P", "family": "dipole layers between amorphous silica and largely crystalline hafnia", "design": {"dopant": "P", "codopant": "Sc", "share": 75}, "added_cations_1e14_per_cm2": {"P": 1.81, "Sc": 5.44}, "method": "Learned potentials made this structure. NEP89 quenched the two films, and PET-MAD relaxed them, and then, with every mass set to 25 u, melted the middle of the stack at 5000 K, held it at 3200 K for 4.5 ps, cooled it to 1400 K in 9 ps and then to 100 K, and relaxed it. r²SCAN at 500 eV (PAW, Γ point, dipole correction) then relaxed it for up to 12 steps, towards 0.12 eV/Å. Atoms tagged 0 stayed where the potentials put them, and those tagged 2 moved as one body. The undoped stacks' and crystalline oxides' values were calculated beforehand in the DFT code, with the same PAW files. A threshold shift is the vacuum step of a blank, which is the same stack with a layer of HfO₂, less this stack's. In trials with P alone, no chain of bonds joined the silica to the hafnia in 3 of 16 cells. The shift of such a cell is that of two separate faces with the oxide between them, and not of a bonded gate stack.", "check_against_measurements": "This method missed its check: for six elements, differences between mean shifts were 0.32 V off, where 0.25 was allowed and predicting no change gives 0.44. That supports a large change's direction, and not its size. The other quantities are unchecked. No measured shift was compared for P. Measured with Sc alone, in other stacks: −0.05 V for a whole film of its oxide, with fixed charge taken out (Adachi et al., ECS Transactions 11(4), 157, 2007).", "limits": "There is no silicon channel, gate metal or fixed charge, and the layer was put at the interface by hand. The potentials have no explicit long-range electrostatics. PET-MAD's energies favour large dipoles more than r²SCAN's do, so it probably exaggerates differences between layers. The slab's free faces can set its gap. The melt's height is fixed by an assumed volume for each oxide, which the added thickness mostly repeats.", "note": "This is one small glass. Its step scatters from glass to glass by 0.6 to 1.2 V, depending on the layer, so only the mean of many is a prediction. A state's shares are as the DFT code divides it among the atoms, and another division would give other shares.", "zero_of_the_shifts": "The blank only adds HfO₂ to HfO₂, which should shift nothing, yet its vacuum step lies 0.26 ± 0.05 V from that of the stack with no layer, for an unknown cause. So the zero of these shifts is unsure by about that much, and those from the blank were mostly more negative than the measured ones. This layer's mean shift is negative from the blank and positive from the stack with no layer, so the calculation doesn't show which way it moves a threshold.", "threshold_shift_of_all_cells_V": {"mean": -0.219, "standard_error": 0.077, "cells": 128, "mean_from_the_stack_with_no_layer": 0.046}, "r2SCAN": {"vacuum_step_hafnia_less_silica_eV": -1.137, "slab_gap_eV": 4.311, "highest_filled_state_shares": {"O": 0.95, "Si": 0.0, "Hf": 0.05, "P": 0.0, "Sc": 0.0}, "lowest_empty_state_shares": {"O": 0.28, "Si": 0.01, "Hf": 0.25, "P": 0.0, "Sc": 0.46}, "threshold_shift_V": -0.456, "largest_force_left_eV_per_angstrom": 0.125, "dopants": {"P": {"effective_coordination_number": 3.94, "oxygen_bond_angstrom": 1.544, "share_of_its_oxygens_on_Si": 0.0, "share_of_its_oxygens_on_Hf": 0.62}, "Sc": {"effective_coordination_number": 4.7, "oxygen_bond_angstrom": 2.048, "share_of_its_oxygens_on_Si": 0.25, "share_of_its_oxygens_on_Hf": 0.67}}, "Si_O_Si_bridges": 45, "oxygens_on_one_Si": 6, "O_O_bonds": 0}, "structure_from_the_learned_potentials": {"cell_angstrom": [10.5, 10.5, 29.0], "elements": "O O O Si O O Si O O Si Si Si O O Si Si O Si O Si O Si Si Si O O Si O Si O O O Si Si O O Si O O Si O O Si O O O O O O O O O O Si O Si Si O O Si O O O O O O O O Si O O O O O O O Hf Hf Hf Hf Hf Hf O Hf O Hf O O O O Hf O Hf O O O Hf O O Hf O O O O O O Hf Hf O O O O Hf Hf O O O O O O O O O O Hf O O O O O Hf Hf Hf Hf O Hf O Hf O O O O O Hf P O O O O O O O Sc O O O O Sc O Sc Sc O Sc Sc O P", "tags": "1001000010000011101111011111001000101000010000101111001100011000011101012112222121111112122211222211221111112121212121112122212122112222121212211111111111111111111111", "positions_angstrom": [[0.479, 7.792, 12.101], [1.394, 6.51, 7.379], [8.62, 4.161, 5.121], [0.435, 6.588, 10.993], [8.257, 10.079, 8.661], [5.277, 7.773, 5.593], [3.845, 8.242, 6.161], [9.301, 0.424, 6.56], [5.103, 8.539, 9.902], [4.896, 7.31, 8.872], [1.675, 0.043, 8.747], [8.517, 4.153, 8.249], [9.757, 8.275, 7.293], [2.667, 0.768, 7.71], [8.323, 9.998, 10.272], [7.015, 2.3, 11.029], [4.341, 10.248, 11.67], [6.628, 7.547, 6.447], [4.297, 6.094, 9.737], [9.932, 8.971, 12.479], [4.095, 1.944, 9.92], [7.376, 7.738, 11.96], [4.367, 3.67, 6.164], [4.668, 8.715, 11.421], [9.724, 9.834, 11.11], [9.886, 5.469, 11.524], [8.389, 4.999, 11.134], [1.363, 10.475, 15.704], [2.022, 5.938, 5.996], [6.277, 7.185, 8.014], [7.582, 8.582, 10.608], [3.202, 4.806, 6.03], [3.911, 0.792, 6.699], [8.727, 9.536, 7.211], [6.489, 2.692, 9.517], [3.847, 7.892, 7.765], [10.316, 10.035, 15.371], [3.892, 2.138, 5.741], [4.679, 3.568, 7.753], [0.535, 7.675, 8.099], [0.061, 2.708, 6.29], [8.061, 3.47, 11.534], [7.195, 4.681, 5.792], [7.486, 8.92, 6.379], [1.434, 8.998, 8.343], [0.747, 5.16, 5.279], [8.532, 8.238, 12.974], [3.81, 9.864, 5.918], [10.49, 7.158, 9.542], [7.671, 0.823, 10.897], [5.882, 8.24, 12.501], [3.028, 1.746, 12.469], [7.202, 4.192, 7.33], [10.064, 4.243, 5.941], [7.371, 6.142, 11.732], [3.43, 6.089, 11.148], [5.148, 2.332, 8.682], [7.341, 6.294, 5.73], [0.371, 0.977, 8.546], [3.422, 0.992, 11.07], [2.211, 0.209, 10.275], [2.702, 7.331, 5.407], [9.688, 4.899, 7.392], [8.979, 2.593, 8.366], [5.714, 4.137, 5.314], [1.868, 5.902, 10.816], [3.947, 4.969, 12.111], [8.259, 5.043, 9.538], [9.943, 1.676, 7.414], [3.544, 7.617, 11.811], [5.21, 1.019, 7.695], [9.834, 8.586, 15.99], [10.012, 0.841, 23.879], [5.156, 6.645, 18.238], [10.015, 9.613, 20.259], [1.263, 3.234, 21.863], [3.016, 4.652, 22.344], [1.263, 1.989, 23.45], [8.269, 7.234, 23.454], [4.757, 8.212, 19.737], [6.515, 4.653, 22.343], [8.631, 3.009, 19.72], [6.458, 9.049, 15.446], [4.412, 3.233, 19.768], [2.954, 7.243, 19.312], [3.32, 6.179, 17.522], [3.154, 9.53, 20.334], [8.274, 8.483, 21.871], [6.46, 4.186, 20.033], [1.265, 5.762, 22.063], [10.016, 9.898, 22.357], [1.267, 8.483, 21.87], [1.483, 1.433, 17.824], [3.277, 1.197, 16.725], [10.019, 8.53, 23.833], [3.014, 8.532, 23.827], [8.264, 1.987, 23.449], [3.013, 3.284, 23.819], [3.02, 4.59, 20.304], [8.306, 2.283, 16.688], [10.014, 3.283, 23.824], [4.764, 0.513, 22.06], [6.842, 7.087, 19.94], [1.771, 7.658, 17.102], [8.221, 3.941, 18.023], [1.601, 10.004, 18.235], [6.825, 5.58, 18.512], [1.365, 8.665, 19.754], [4.766, 5.766, 22.056], [1.344, 4.987, 17.95], [6.512, 3.283, 23.814], [2.568, 2.269, 19.232], [3.013, 9.9, 22.353], [3.01, 9.292, 16.702], [3.019, 6.089, 23.872], [9.91, 4.479, 20.278], [8.267, 0.51, 22.064], [7.957, 1.424, 18.631], [10.442, 2.329, 18.876], [4.136, 2.6, 14.801], [3.014, 0.843, 23.875], [8.095, 3.729, 15.249], [1.262, 0.511, 22.066], [4.762, 3.24, 21.86], [6.514, 9.901, 22.352], [5.182, 1.796, 18.629], [6.516, 6.09, 23.871], [6.496, 1.557, 16.45], [8.27, 3.234, 21.862], [8.267, 5.763, 22.06], [6.375, 0.136, 18.321], [4.784, 2.666, 16.697], [4.763, 1.989, 23.444], [4.768, 7.236, 23.45], [10.015, 6.088, 23.876], [10.016, 4.649, 22.348], [6.361, 9.764, 20.137], [1.266, 7.235, 23.455], [3.739, 9.784, 14.795], [6.517, 8.532, 23.824], [4.645, 9.426, 18.019], [4.766, 8.488, 21.868], [6.512, 0.843, 23.873], [8.51, 8.259, 19.614], [1.247, 4.481, 16.422], [5.848, 2.23, 12.094], [7.821, 9.232, 17.972], [1.05, 2.958, 16.355], [10.347, 7.352, 19.212], [2.608, 4.927, 15.883], [3.98, 7.5, 16.072], [6.11, 4.513, 16.495], [10.46, 6.84, 17.262], [10.338, 9.912, 13.728], [6.062, 4.537, 13.985], [8.346, 6.733, 17.793], [0.07, 5.28, 15.89], [5.035, 8.259, 14.575], [9.434, 0.786, 15.952], [7.866, 8.052, 16.222], [2.91, 1.058, 14.508], [7.392, 6.249, 15.226], [1.231, 3.794, 19.797], [4.643, 3.406, 13.014], [4.182, 4.169, 17.978], [6.949, 4.781, 15.18]]}, "structure_after_r2SCAN": {"cell_angstrom": [10.5, 10.5, 29.0], "elements": "O O O Si O O Si O O Si Si Si O O Si Si O Si O Si O Si Si Si O O Si O Si O O O Si Si O O Si O O Si O O Si O O O O O O O O O O Si O Si Si O O Si O O O O O O O O Si O O O O O O O Hf Hf Hf Hf Hf Hf O Hf O Hf O O O O Hf O Hf O O O Hf O O Hf O O O O O O Hf Hf O O O O Hf Hf O O O O O O O O O O Hf O O O O O Hf Hf Hf Hf O Hf O Hf O O O O O Hf P O O O O O O O Sc O O O O Sc O Sc Sc O Sc Sc O P", "tags": "1001000010000011101111011111001000101000010000101111001100011000011101012112222121111112122211222211221111112121212121112122212122112222121212211111111111111111111111", "positions_angstrom": [[0.529, 7.706, 12.025], [1.394, 6.51, 7.379], [8.62, 4.161, 5.121], [0.472, 6.507, 10.923], [8.257, 10.079, 8.661], [5.277, 7.773, 5.593], [3.845, 8.242, 6.161], [9.301, 0.424, 6.56], [5.122, 8.507, 9.938], [4.896, 7.31, 8.872], [1.675, 0.043, 8.747], [8.517, 4.153, 8.249], [9.757, 8.275, 7.293], [2.667, 0.768, 7.71], [8.364, 9.983, 10.255], [7.043, 2.264, 11.006], [4.324, 10.186, 11.697], [6.628, 7.547, 6.447], [4.339, 6.052, 9.693], [10.052, 8.942, 12.364], [4.106, 1.912, 9.906], [7.458, 7.738, 11.945], [4.367, 3.67, 6.164], [4.693, 8.652, 11.471], [9.808, 9.785, 10.994], [9.954, 5.371, 11.475], [8.431, 4.962, 11.127], [1.638, 10.322, 15.551], [2.022, 5.938, 5.996], [6.277, 7.185, 8.014], [7.628, 8.563, 10.586], [3.202, 4.806, 6.03], [3.911, 0.792, 6.699], [8.727, 9.536, 7.211], [6.511, 2.654, 9.496], [3.847, 7.892, 7.765], [10.592, 9.96, 15.163], [3.892, 2.138, 5.741], [4.679, 3.568, 7.753], [0.535, 7.675, 8.099], [0.061, 2.708, 6.29], [8.077, 3.44, 11.519], [7.195, 4.681, 5.792], [7.486, 8.92, 6.379], [1.434, 8.998, 8.343], [0.747, 5.16, 5.279], [8.62, 8.303, 12.938], [3.81, 9.864, 5.918], [10.469, 7.113, 9.51], [7.743, 0.804, 10.912], [5.966, 8.217, 12.516], [3.048, 1.707, 12.422], [7.202, 4.192, 7.33], [10.064, 4.243, 5.941], [7.475, 6.141, 11.758], [3.456, 6.024, 11.087], [5.148, 2.332, 8.682], [7.341, 6.294, 5.73], [0.371, 0.977, 8.546], [3.443, 0.946, 11.045], [2.225, 0.173, 10.265], [2.702, 7.331, 5.407], [9.688, 4.899, 7.392], [8.979, 2.593, 8.366], [5.714, 4.137, 5.314], [1.907, 5.861, 10.69], [3.919, 4.864, 12.021], [8.247, 5.036, 9.538], [9.943, 1.676, 7.414], [3.597, 7.519, 11.796], [5.21, 1.019, 7.695], [10.166, 8.479, 15.716], [10.394, 0.545, 23.69], [5.496, 6.4, 18.307], [10.401, 9.375, 20.101], [1.645, 2.938, 21.675], [3.398, 4.355, 22.156], [1.645, 1.693, 23.262], [8.651, 6.937, 23.266], [5.053, 8.067, 19.556], [6.897, 4.356, 22.155], [8.965, 2.719, 19.479], [6.708, 9.166, 15.858], [4.808, 2.881, 19.572], [3.22, 7.03, 19.074], [3.726, 5.896, 17.412], [3.483, 9.293, 20.148], [8.656, 8.187, 21.683], [6.872, 3.83, 19.804], [1.647, 5.466, 21.875], [10.398, 9.602, 22.168], [1.649, 8.187, 21.682], [1.808, 1.145, 17.65], [3.618, 0.87, 16.548], [10.401, 8.234, 23.645], [3.396, 8.236, 23.638], [8.646, 1.69, 23.26], [3.395, 2.988, 23.631], [3.413, 4.264, 20.12], [8.564, 2.266, 16.36], [10.396, 2.986, 23.636], [5.146, 0.217, 21.872], [7.498, 6.668, 19.766], [2.102, 7.349, 16.793], [8.651, 3.76, 17.801], [1.91, 9.704, 18.044], [7.236, 5.339, 18.336], [1.693, 8.392, 19.577], [5.148, 5.47, 21.867], [1.72, 4.731, 17.768], [6.894, 2.987, 23.626], [2.941, 1.966, 19.028], [3.395, 9.604, 22.165], [3.299, 9.007, 16.545], [3.401, 5.793, 23.684], [10.273, 4.163, 20.082], [8.649, 0.214, 21.876], [8.246, 1.26, 18.201], [10.798, 2.019, 18.719], [4.332, 2.329, 14.651], [3.396, 0.547, 23.687], [8.256, 3.943, 15.023], [1.644, 0.215, 21.878], [5.144, 2.943, 21.672], [6.896, 9.604, 22.164], [5.562, 1.471, 18.356], [6.898, 5.793, 23.683], [6.78, 1.552, 16.065], [8.652, 2.938, 21.674], [8.649, 5.466, 21.872], [6.741, -0.209, 17.811], [5.014, 2.406, 16.512], [5.145, 1.693, 23.256], [5.15, 6.94, 23.262], [10.397, 5.792, 23.688], [10.398, 4.353, 22.16], [6.744, 9.404, 19.801], [1.648, 6.938, 23.267], [4.05, 9.459, 14.663], [6.899, 8.235, 23.636], [4.902, 9.203, 17.858], [5.148, 8.192, 21.68], [6.894, 0.547, 23.685], [8.893, 8.065, 19.47], [1.674, 4.212, 16.246], [5.862, 2.168, 12.046], [8.364, 9.048, 17.817], [1.481, 2.693, 16.198], [10.668, 7.126, 18.951], [3.05, 4.642, 15.736], [4.433, 7.246, 16.037], [6.341, 4.592, 16.387], [10.812, 6.549, 17.014], [10.614, 9.899, 13.523], [6.047, 4.493, 13.905], [8.679, 6.463, 17.336], [0.505, 4.977, 15.658], [5.546, 8.084, 14.702], [9.692, 0.713, 15.689], [8.268, 7.96, 16.089], [3.194, 0.756, 14.348], [7.24, 6.426, 14.904], [1.605, 3.49, 19.611], [4.633, 3.333, 12.955], [4.538, 3.884, 17.845], [7.011, 4.861, 15.002]]}, "run_times": ["melt and quench of 2 cells with the learned potential PET-MAD, 64 runs (166 atoms): 2,189 to 5,757 s each on 4 vCPUs (AMD EPYC, Intel Xeon).", "r²SCAN relaxation, 128 runs (166 atoms): 149 to 872 s each on 16 vCPUs (AMD EPYC, Intel Xeon).", "HSE06 single point, 4 runs (166 atoms): 520 to 951 s each on 16 vCPUs (AMD EPYC, Intel Xeon)."]}